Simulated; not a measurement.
{"formula": "Sr2CdIrO6", "space_group": "C2/m", "property": "effective masses", "method": {"name": "r²SCAN without spin–orbit coupling or phonons, as the bare bands' conductivity masses, averaged over each edge's carriers at 300 K", "program": "The DFT code and BoltzTraP2 26.3.1"}, "notes": ["A carrier's mass is the harmonic mean over directions.", "The distance to the next band is the least at one k-point, among the states within 0.1 eV of the edge.", "The masses are averaged over magnetic domains.", "Spin–orbit coupling on its heavy atoms can change the masses markedly.", "The moments are held in their order, which a real crystal may have lost at 300 K. Another order, even of nearly the same energy, can halve or double a heavy mass.", "The remaining notes are on the crystal's structure and ground state.", "With spin–orbit coupling a gap in r²SCAN is usually too narrow, so it needn't be nearer the real one than the gap without.", "The magnetic orders were compared without spin–orbit coupling, which is strong on Ir, and can change which is lowest.", "r²SCAN can choose the wrong magnetic order, or give one to a crystal that really has none."], "caution": "Some of these results are doubtful; see the notes after them.", "values": {"electron_mass_mₑ": 3.5, "electron_masses_by_direction_mₑ": {"at 17° from the normal to the ab plane": 2.3, "along b": 4.6, "at 17° from a": 4.9}, "electron_density_of_states_mass_mₑ": 3.5, "effective_density_of_conduction_states_at_300_K_per_cm3": 1.7e+20, "distance_to_the_next_conduction_band_of_its_spin_eV": 0.06, "hole_mass_mₑ": 2.2, "hole_masses_by_direction_mₑ": {"at 23° from the normal to the ab plane": 1.9, "along b": 2.0, "at 3° from [10−1]": 2.9}, "hole_density_of_states_mass_mₑ": 2.0, "effective_density_of_valence_states_at_300_K_per_cm3": 7.3e+19, "distance_to_the_next_valence_band_of_its_spin_eV": 0.21}, "structure": {"cell": {"a": 9.881, "b": 5.705, "c": 5.848, "beta": 124.59}, "sites": [["Sr", "4i", 0.2467, 0, 0.7358], ["Cd", "2a", 0, 0, 0], ["Ir", "2d", 0, 0.5, 0.5], ["O", "4i", 0.2733, 0, 0.1853], ["O", "8j", 0.0508, 0.2635, 0.3239]], "relaxed_in": "r²SCAN", "starting_structure": "a calculated one from the Alexandria database"}, "ground_state": {"method": "r²SCAN", "program": "dft", "energy_above_hull_meV_per_atom": 10, "magnetic_order": "antiferromagnetic"}, "notes_on_the_results": {"notes": ["The gap of these bands, 0.83 eV, is well under HSE06's, 2.00, so their edges may be other states than the real ones, or have other shapes.", "The magnetic cell is twice as large as the crystal's primitive cell. That folds the bands, so the next band can be the same one, brought from another wavevector.", "The remaining notes are on the crystal's structure and ground state.", "The crystal lies 10 meV per atom above another structure of this formula, one from Alexandria in space group P2_1/c.", "In its magnetic order, a distortion shifts atoms by up to 0.01 Å, which is averaged out in the structure that is given.", "Without a U, the gap in r²SCAN of a compound with moments on an open d shell can be several times too narrow."], "on_the_method": {"known_error": "We have no test on magnets or on bands as narrow as its electrons', whose masses depend strongly on the functional, and whose real carriers often hop as small polarons."}}, "run_times": {"this_property": ["r²SCAN single point with band energies, 5 runs (20 atoms, 150 k-points, spin-polarised): from 30 s to 83 s (both of those: bands at 320 k-points) on 16 vCPUs, summing to 4.4 min.", "BoltzTraP2, band interpolation and Boltzmann transport (20 atoms, 12 bands, 539 irreducible k-points): 10 s on 4 vCPUs (AMD EPYC).", "Together these used 71 vCPU-minutes."]}}